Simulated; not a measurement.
{"formula": "Au3Ga", "space_group": "Imm2", "property": "Bader charges", "method": {"name": "r²SCAN, with Bader's analysis of the density", "program": "our DFT code", "known_error": "In our tests on over 100 crystals, our DFT code's and VASP's mean charges of an element differed by 0.01 e in the median, and by about 0.3 e at most, in perchlorates, where our DFT code's match a calculation with all the electrons."}, "notes": ["A Bader charge is not an oxidation state: in a salt it's usually smaller, and in an alloy it also counts how the atoms share the space.", "Our own script averages the atoms' charges, and gives any maximum of the density on a bond between two like atoms of a non-metal or metalloid to those atoms.", "Electrons between the atoms, as in an electride, count as an atom's unless the density has a maximum there.", "The values leave out spin–orbit coupling."], "structure": {"cell": {"a": 2.878, "b": 9.061, "c": 5.338}, "sites": [["Au", "2a", 0, 0, 0], ["Au", "4d", 0, 0.2214, 0.4004], ["Ga", "2b", 0, 0.5, 0.0713]], "relaxed_in": "r²SCAN", "starting_structure": "a calculated one from the Alexandria database"}, "values": {"mean_charges_e": {"Au": -0.25, "Ga": 0.76}, "mean_basin_volumes_Å3": {"Au": 19.1, "Ga": 12.2}}, "ground_state": {"method": "r²SCAN", "program": "our DFT code", "energy_above_hull_meV_per_atom": 57, "magnetic_order": "none"}, "notes_on_the_results": {"notes": ["The remaining notes are on the crystal's structure and ground state.", "Another structure of this formula, one from Alexandria in space group Cmcm, lies 34 meV per atom below the crystal."]}, "run_times": {"this_property": ["Our DFT code, r²SCAN single point with Bader charges (4 atoms, 3,072 k-points): 69 s on 4 vCPUs (Intel Xeon)."]}}